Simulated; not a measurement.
{"formula": "Ce3PtIn11", "space_group": "P4/mmm", "property": "electric field gradients and quadrupole couplings", "method": {"name": "r²SCAN", "program": "our DFT code", "known_error": "In our tests on 74 crystals, none a known magnet or with a U, 83 quadrupole couplings lay typically 10% from the measured ones, but small ones can be far off, and in four salts with nearly degenerate d orbitals Fe's Mössbauer splittings were mostly 1.6 to 3 times too large."}, "notes": ["The gradients are for atoms at rest. Vzz is the tensor's principal value of largest size. A coupling is the size of eQVzz/h, for the isotope's tabulated quadrupole moment Q (Stone, IAEA, INDC(NDS)-0833, 2021). A site's number counts its element's sites in the structure's order. The gradients are calculated with harder PAW data than usual, which can change the gradients at elements other than Pt by about a tenth.", "Spin–orbit coupling is left out, which can move the gradients at and beside Ce, Pt and In. In our tests it moved some heavy elements' by next to nothing, and Bi's in Bi₂Se₃ by over half.", "The gradient at Pt is what is left of large parts that cancel. In our repeats of gradients over 0.3 × 10²¹ V/m² that passed our other checks, our DFT code's and VASP's sizes differed by over a quarter at 3 of 36 sites of Pd and 12 of 55 of Pt.", "The gradients are those of the magnetic state, whose order, uneven filling of the orbitals or slight distortion can give a site a gradient or an asymmetry that the structure's symmetry forbids. Where it makes a site's atoms differ, the largest is given. An NQR line leaves out the hyperfine field of that order, which would split it.", "The remaining notes are on the crystal's structure and ground state.", "r²SCAN leaves the 4f electron of trivalent Ce at the Fermi level, which can make an insulator a metal. A partly filled 4f shell has several states in r²SCAN, and a calculation can end in one that is up to 0.1 eV per atom above the lowest.", "r²SCAN can give a metal moments that are too large, or that the real one lacks, and can choose the wrong order."], "caution": "Some of these results are doubtful; see the notes after them.", "values": {"sites": {"Ce1": {"Vzz_1e21_V_per_m2": null}, "Ce2": {"Vzz_1e21_V_per_m2": null}, "In1": {"Vzz_1e21_V_per_m2": 12.8, "asymmetry": 0.0, "isotope": "115In", "quadrupole_coupling_size_MHz": 239, "highest_NQR_line_MHz": 39.8}, "In2": {"Vzz_1e21_V_per_m2": 10.8, "asymmetry": 0.0, "isotope": "115In", "quadrupole_coupling_size_MHz": 201, "highest_NQR_line_MHz": 33.5}, "In3": {"Vzz_1e21_V_per_m2": 13.8, "asymmetry": 0.09, "isotope": "115In", "quadrupole_coupling_size_MHz": 258, "highest_NQR_line_MHz": 42.9}, "In4": {"Vzz_1e21_V_per_m2": 19.3, "asymmetry": 0.2, "isotope": "115In", "quadrupole_coupling_size_MHz": 360, "highest_NQR_line_MHz": 59.8}}}, "structure": {"cell": {"a": 4.719, "c": 16.9}, "sites": [["Ce", "1a", 0, 0, 0], ["Ce", "2g", 0, 0, 0.2776], ["Pt", "1b", 0, 0, 0.5], ["In", "1c", 0.5, 0.5, 0], ["In", "2h", 0.5, 0.5, 0.2784], ["In", "4i", 0, 0.5, 0.1381], ["In", "4i", 0, 0.5, 0.411]], "relaxed_in": "r²SCAN", "starting_structure": "a calculated one from the Open Quantum Materials Database"}, "ground_state": {"method": "r²SCAN", "program": "our DFT code", "energy_above_hull_meV_per_atom": 0, "magnetic_order": "antiferromagnetic"}, "notes_on_the_results": {"notes": ["In 10²¹ V/m², Vzz comes out as −0.03 (asymmetry 0.00) at Ce1 and +0.64 (asymmetry 0.00) at Ce2. That isn't given as a value, since the f shell may be partly filled, and this calculation can't be relied on for which of its orbitals are filled.", "At Pt, a coarser mesh of k-points changes the gradient by 22%.", "By Löwdin's projections, Pt's d orbitals hold 9.05 electrons, and dxy + dx²−y² − (dxz + dyz)/2 − dz² is −0.02, with z along the axis of Vzz. These counts move charge from anions to cations, so they compare only between sites with like neighbours, and to about 0.03 electron. A positive imbalance makes Vzz more positive, but uneven p orbitals, which aren't counted, often outweigh it.", "At In1, In2, In3 and In4, a coarser mesh of k-points may change the gradient by up to a quarter, or by 0.04 × 10²¹ V/m² where it is small.", "The remaining notes are on the crystal's structure and ground state.", "A further run with spin–orbit coupling ended with markedly other moments than the ground state's, which may or may not be the coupling's doing."]}, "run_times": {"this_property": ["Our DFT code, r²SCAN single point with electric field gradients, 2 runs (30 atoms, spin-polarised, 800 eV cutoff): 3.7 min (72 k-points) and 9.3 min (128 k-points) on 16 vCPUs (AMD EPYC).", "Our DFT code, r²SCAN single point (30 atoms, 128 k-points, spin-polarised): 11 min on 16 vCPUs (AMD EPYC).", "Together these used 6.5 vCPU-hours."]}}